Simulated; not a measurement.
{"formula": "K2TeO3", "space_group": "P-3", "property": "dielectric response", "method": {"name": "r²SCAN perturbation theory, at 0 K", "program": "dft", "known_error": "In our tests against measurements, in r²SCAN, electronic permittivities of main-group and closed-shell compounds were typically 4% too high (65 crystals), and static ones under 20 were 4% off (85, mostly measured at room temperature)."}, "notes": ["The indices and the reflectance, at normal incidence, hold well below the gap and above the vibrations, and the polarisability is by Clausius and Mossotti's relation. A single permittivity is a mean over directions, and the single index and the reflectance follow from the mean electronic permittivity. The principal indices are listed lowest first, and the birefringence is their spread.", "Tensors have x along a and y in the plane of a and b, and a Born tensor is that of the atom at its site's listed position, with a row for each direction of the field. An element's sites are numbered in the structure's order.", "The listed frequencies are harmonic, at Γ and transverse, with each degenerate set given once. Stability away from Γ wasn't calculated.", "The values leave out spin–orbit coupling.", "The remaining notes are on the crystal's structure and ground state.", "The gap in r²SCAN is typically 20 to 30% too narrow, by our tests."], "structure": {"cell": {"a": 6.293, "c": 7.045}, "sites": [["K", "1a", 0, 0, 0], ["K", "1b", 0, 0, 0.5], ["K", "2d", "1/3", "2/3", 0.1211], ["Te", "2d", "1/3", "2/3", 0.6419], ["O", "6g", 0.1058, 0.3792, 0.7635]], "relaxed_in": "r²SCAN", "starting_structure": "a measured one from the Crystallography Open Database"}, "values": {"static_permittivity": 6.6, "electronic_permittivity": 2.71, "ionic_permittivity": 3.89, "refractive_index": 1.65, "principal_refractive_indices": [1.609, 1.666, 1.666], "birefringence": 0.057, "reflectance_below_the_gap": 0.06, "electronic_polarisability_Å3_per_formula_unit": 10.5, "static_permittivity_tensor": [[7.1, 0, 0], [0, 7.1, 0], [0, 0, 5.62]], "electronic_permittivity_tensor": [[2.77, 0, 0], [0, 2.77, 0], [0, 0, 2.59]], "born_charges_e": [{"site": "K1", "mean": 1.31, "tensor": [[1.3, 0.12, 0], [-0.12, 1.3, 0], [0, 0, 1.35]]}, {"site": "K2", "mean": 1.19, "tensor": [[1.28, 0.06, 0], [-0.06, 1.28, 0], [0, 0, 1.01]]}, {"site": "K3", "mean": 1.15, "tensor": [[1.09, -0.07, 0], [0.07, 1.09, 0], [0, 0, 1.27]]}, {"site": "Te", "mean": 2.11, "tensor": [[2.45, 0.04, 0], [-0.04, 2.45, 0], [0, 0, 1.42]]}, {"site": "O", "mean": -1.5, "tensor": [[-1.21, -0.37, 0.18], [-0.33, -2.01, 0.63], [0.02, 0.14, -1.29]]}], "infrared_active_frequencies_cm-1": [98, 104, 110, 127, 140, 154, 156, 177, 303, 326, 715, 759], "permittivity_that_each_adds": [1.07, 0.02, 0.21, 0.3, 0.66, 0.48, 0.23, 0.21, 0.18, 0.22, 0.27, 0.03], "other_optical_frequencies_cm-1": [72, 93, 95, 131, 135, 147, 306, 359, 715, 765], "highest_polar_longitudinal_frequency_cm-1": 772}, "ground_state": {"method": "r²SCAN", "program": "dft", "energy_above_hull_meV_per_atom": 0, "magnetic_order": "none"}, "notes_on_the_results": {"notes": ["Of the 3.89 that the ions add to the mean permittivity, 1.07 comes from the vibration at 98 cm⁻¹ (kinetic energy 52% K and 46% O), 0.66 from that at 140 cm⁻¹ (66% K and 29% O) and 0.48 from that at 154 cm⁻¹ (86% K and 11% O). The polar vibrations' mean frequency, weighted by what each adds and taken over inverse squares, is 132 cm⁻¹.", "The lowest optical vibration's kinetic energy is 71% Te, 19% O and 10% K, and the highest one's 93% O.", "The structure's symmetry forbids piezoelectricity."]}, "run_times": {"this_property": ["r²SCAN DFPT Γ-point phonons, permittivity and Born charges with their ground state (12 atoms, 4×4×4 k-mesh, further k-points of its own for the field's response): 24 s on 16 vCPUs (AMD EPYC)."]}}